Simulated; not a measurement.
{"material": "ScH₂ on ZnO(0001)", "family": "contacts to zinc oxide and gallium oxide", "design": {"semiconductor": "ZnO", "face": "(0001)", "contact": "ScH2"}, "name": "ScH₂ on ZnO(0001)", "semiconductor": "ZnO", "semiconductor_face": "(0001)", "contact": "ScH2", "contact_structure": "relaxed from COD 9009038", "contact_space_group": "Fm-3m", "spin": "none, so any magnetic order is left out", "terminating_element": null, "segregated_element": null, "method": "Periodic cells of alternating semiconductor and contact, each with two interfaces and its own orientation of the contact, which takes the strain. The learned potential PET-MAD chose each cell's endings and arrangement. Our DFT code then relaxed all but the semiconductor's middle in r²SCAN (PAW, 480 eV). A barrier joins r²SCAN's Fermi level to the bulk's HSE06 band edges through the electrostatic potential in that middle, with spin–orbit coupling in the valence edge. It is the named face's, and the interface energy is the mean of that face's and the opposite one's. The interface energy is against the bulk semiconductor and the strained contact, whose strain energy is the learned potential's, at the chemical potentials given, which are in the middle of any range that is left free, and against the pure element for any added atoms. That with no reservoir has each cell at the potentials that favour it least, of those that the two crystals allow. A relaxation has settled once its forces are under 0.12 eV/Å and the next step promises under 0.03 eV, or once they are under 0.35 eV/Å and two steps have gained under 0.03 eV.", "check_against_measurements": {"summary": "This method failed its comparison with measurements on such contacts. Against published electron barriers of 28 contacts on ZnO and β-Ga₂O₃, it was 0.57 eV off (root mean square), and 0.28 eV too low on average. The difference between two contacts was 0.75 eV off, which is worse than the 0.25 eV of predicting none, as it makes barriers vary with the metal far more than measured ones do. Compounds and interface energies are unchecked. That comparison came before the search was made to favour stoichiometric faces, and a rerun of most of its cases was still worse than predicting none. The calculated gaps of ZnO and β-Ga₂O₃ are only 2.50 and 4.19 eV, against a measured 3.35 (as quoted in Allen's thesis, University of Canterbury, 2008) and 4.88 (as quoted by Mock et al., Physical Review B 96, 245205, 2017), so hole barriers are probably too low. So these values are this method's, and aren't known to be a real contact's.", "properties": {}}, "notes": ["on this polar face the barrier is rough, as the potential's slope in the semiconductor's middle is followed in a straight line to the face", "every interface is clean and at 0 K; the search lets the outer 3 to 4 Å of each crystal mix, which for a reactive metal can take up most or all of the contact, as that may be only 11 Å thick", "the search is short and can miss the lowest arrangement, and the barriers have no image lowering or band bending", "the k-mesh is shifted to leave out the zone's centre, so states at a band's very edge aren't sampled; a negative barrier means that the Fermi level lies in the band, and its size is rough", "VASP supplied the band edges' small steps from the k-mesh to the true extrema, and the spin–orbit shift", "in choosing the cells, any more or less O than a stoichiometric face has was priced at whichever end of the semiconductor's range of chemical potentials favours it least", "the search could add or remove outer atoms, so the element that meets the contact needn't be the one that usually ends this face"], "caution": "Some of these results are doubtful; see the notes after them.", "electron_barrier_eV": -0.62, "hole_barrier_eV": 3.12, "hse06_band_gap_eV": 2.5, "interface_energy_J_per_m2": -4.52, "interface_energy_with_no_reservoir_J_per_m2": -1.15, "values_are": "means over the cells", "cells_without_a_result": 0, "barrier_standard_error_eV": 0.19, "barrier_standard_error_is": "from these cells' scatter", "chemical_potentials_against_the_elements_eV": {"Zn": -1.64, "O": -1.64, "Sc": -1.14, "H": -0.57}, "cells": [{"contact_face": "(111)", "contact_strains_percent": [-3.8, -3.8], "area_angstrom2": 27.3, "formula": "H24O31Sc17Zn27", "electron_barrier_eV": -0.43, "hole_barrier_eV": 2.93, "interface_energy_J_per_m2": -4.73, "rough_electron_barrier_at_the_opposite_face_eV": -0.15, "depth_of_the_deepest_atom_whose_bonding_differs_from_the_bulks_angstrom": 5.4, "k_mesh": [6, 6, 1], "largest_force_eV_per_angstrom": 0.122, "relaxation_settled": true, "thickest_mixed_layer_angstrom": 1.4, "contact_atoms": 41, "contact_atoms_over_3.6_angstrom_from_the_semiconductors": 25, "structure_from_the_learned_potential": {"lattice_angstrom": [[0.0, 5.61, 0.0], [-4.858, -2.805, 0.0], [1.74, 2.72, 40.065]], "species": ["Sc", "Sc", "Sc", "H", "H", "H", "H", "H", "H", "Sc", "Sc", "Sc", "O", "O", "O", "O", "Zn", "Zn", "Zn", "O", "O", "O", "Zn", "Zn", "Zn", "O", "O", "O", "Zn", "Zn", "Zn", "O", "O", "O", "Zn", "Zn", "Zn", "O", "O", "O", "Zn", "Zn", "Zn", "O", "O", "O", "Zn", "Zn", "Zn", "O", "O", "O", "Zn", "Zn", "Zn", "Zn", "Zn", "Zn", "O", "O", "O", "Zn", "Zn", "Zn", "O", "O", "O", "Sc", "Sc", "O", "O", "O", "Sc", "Sc", "Sc", "H", "H", "H", "H", "H", "H", "Sc", "Sc", "Sc", "H", "H", "H", "H", "H", "H", "Sc", "Sc", "Sc", "H", "H", "H", "H", "H", "H"], "cartesian_positions_angstrom": [[-3.233, -0.016, -16.202], [-4.843, 2.812, -16.201], [-1.629, 2.809, -16.202], [-3.235, 3.737, -15.573], [-4.855, 0.932, -15.423], [-1.616, 0.931, -15.406], [-3.228, -0.147, -14.168], [-1.74, 2.865, -14.167], [-4.734, 2.875, -14.166], [-4.855, 0.931, -13.341], [-1.615, 0.931, -13.318], [-3.235, 3.735, -12.72], [-3.245, 1.721, -12.436], [-1.486, 4.734, -12.438], [-0.117, 1.948, -12.437], [-3.238, 3.738, -10.624], [-1.95, -0.485, -10.071], [-0.226, 1.353, -10.07], [-2.676, 1.932, -10.066], [-4.855, -0.926, -8.178], [-1.615, 4.668, -8.174], [-3.246, 1.87, -8.174], [-4.853, 2.79, -7.498], [-1.608, 2.817, -7.495], [-3.256, 0.001, -7.498], [-3.241, 0.001, -5.544], [-0.0, -0.0, -5.545], [-1.619, 2.806, -5.543], [-0.001, 1.868, -4.902], [-1.622, 4.676, -4.902], [-3.238, 1.87, -4.902], [0.0, 1.87, -2.929], [-1.619, 4.675, -2.929], [-3.239, 1.87, -2.929], [-3.239, 0.0, -2.296], [0.0, 0.0, -2.296], [-1.619, 2.805, -2.296], [-3.239, 0.0, -0.316], [0.0, 0.0, -0.316], [-1.619, 2.805, -0.316], [0.0, 1.87, 0.316], [-1.619, 4.675, 0.316], [-3.239, 1.87, 0.316], [0.0, 1.87, 2.296], [-1.619, 4.675, 2.296], [-3.239, 1.87, 2.296], [-3.239, 0.0, 2.929], [0.0, 0.0, 2.929], [-1.619, 2.805, 2.929], [-3.241, 0.03, 4.96], [0.002, 0.001, 4.94], [-1.639, 2.803, 4.954], [-0.003, 1.877, 5.401], [-1.627, 4.679, 5.412], [-3.25, 1.883, 5.835], [-4.67, 2.67, 7.905], [-3.252, 0.173, 8.001], [-1.808, 2.682, 7.981], [-1.616, 4.641, 8.363], [-4.854, -0.958, 8.37], [-3.271, 1.857, 9.093], [-1.386, -0.651, 10.409], [-0.159, 1.486, 10.41], [-2.597, 1.474, 10.848], [-4.119, 2.354, 11.826], [-3.753, -0.428, 11.641], [-1.528, 3.424, 11.644], [-3.131, -1.907, 12.86], [0.066, 3.63, 12.86], [-1.511, 4.435, 14.294], [-3.228, 1.841, 14.363], [-4.615, -0.944, 14.296], [0.101, -0.077, 15.536], [-3.104, -0.063, 15.539], [-1.514, 2.691, 15.539], [-1.498, 0.843, 16.201], [0.109, 3.65, 16.229], [-3.126, -1.952, 16.229], [0.118, -0.087, 17.527], [-3.117, -0.084, 17.53], [-1.502, 2.713, 17.53], [-4.738, 0.848, 18.272], [-3.119, -1.956, 18.273], [-1.499, 0.848, 18.277], [-1.5, -1.024, 19.006], [-3.12, 1.782, 19.007], [-4.738, -1.023, 19.006], [-4.736, 0.847, 20.34], [-1.497, 0.847, 20.34], [-3.117, -1.958, 20.341], [-1.497, -1.024, 21.06], [-3.118, 1.784, 21.06], [-4.734, -1.021, 21.06], [-3.115, -0.087, 21.8], [-4.739, -2.892, 21.8], [-1.498, 2.714, 21.799], [-1.496, -1.036, 23.149], [-3.126, 1.788, 23.15], [-4.723, -1.017, 23.149]]}, "structure_relaxed_in_r2scan": {"lattice_angstrom": [[0.0, 5.61, 0.0], [-4.858, -2.805, 0.0], [1.728, 2.728, 39.958]], "species": ["Sc", "Sc", "Sc", "H", "H", "H", "H", "H", "H", "Sc", "Sc", "Sc", "O", "O", "O", "O", "Zn", "Zn", "Zn", "O", "O", "O", "Zn", "Zn", "Zn", "O", "O", "O", "Zn", "Zn", "Zn", "O", "O", "O", "Zn", "Zn", "Zn", "O", "O", "O", "Zn", "Zn", "Zn", "O", "O", "O", "Zn", "Zn", "Zn", "O", "O", "O", "Zn", "Zn", "Zn", "Zn", "Zn", "Zn", "O", "O", "O", "Zn", "Zn", "Zn", "O", "O", "O", "Sc", "Sc", "O", "O", "O", "Sc", "Sc", "Sc", "H", "H", "H", "H", "H", "H", "Sc", "Sc", "Sc", "H", "H", "H", "H", "H", "H", "Sc", "Sc", "Sc", "H", "H", "H", "H", "H", "H"], "cartesian_positions_angstrom": [[-3.238, -0.03, -16.046], [-4.831, 2.814, -16.046], [-1.64, 2.816, -16.049], [-3.236, 3.736, -15.407], [-4.856, 0.931, -15.269], [-1.616, 0.932, -15.273], [-3.235, -0.142, -13.992], [-1.744, 2.871, -13.994], [-4.739, 2.877, -13.992], [-4.858, 0.933, -13.21], [-1.619, 0.934, -13.23], [-3.239, 3.738, -12.618], [-3.248, 1.708, -12.221], [-1.476, 4.745, -12.221], [-0.135, 1.957, -12.22], [-3.239, 3.738, -10.502], [-1.908, -0.499, -10.105], [-0.235, 1.4, -10.104], [-2.716, 1.9, -10.105], [-4.859, -0.914, -8.172], [-1.6, 4.664, -8.172], [-3.257, 1.857, -8.172], [-4.85, 2.806, -7.521], [-1.625, 2.81, -7.521], [-3.24, -0.008, -7.521], [-3.238, -0.002, -5.549], [0.001, 0.001, -5.549], [-1.622, 2.805, -5.549], [-0.001, 1.871, -4.907], [-1.618, 4.675, -4.907], [-3.239, 1.868, -4.907], [0.0, 1.87, -2.929], [-1.619, 4.675, -2.929], [-3.239, 1.87, -2.929], [-3.239, 0.0, -2.296], [0.0, 0.0, -2.296], [-1.619, 2.805, -2.296], [-3.239, 0.0, -0.316], [0.0, 0.0, -0.316], [-1.619, 2.805, -0.316], [0.0, 1.87, 0.316], [-1.619, 4.675, 0.316], [-3.239, 1.87, 0.316], [0.0, 1.87, 2.296], [-1.619, 4.675, 2.296], [-3.239, 1.87, 2.296], [-3.239, 0.0, 2.929], [0.0, 0.0, 2.929], [-1.619, 2.805, 2.929], [-3.231, 0.031, 4.914], [0.007, 0.003, 4.915], [-1.633, 2.811, 4.913], [0.006, 1.885, 5.409], [-1.619, 4.682, 5.541], [-3.236, 1.884, 5.79], [-4.695, 2.64, 8.012], [-3.155, 0.022, 8.061], [-1.686, 2.688, 8.052], [-1.542, 4.574, 8.682], [-4.787, -1.012, 8.571], [-3.201, 1.787, 9.01], [-1.407, -0.608, 10.619], [-0.2, 1.542, 10.552], [-2.644, 1.5, 10.842], [-4.148, 2.363, 11.809], [-3.719, -0.422, 11.713], [-1.516, 3.392, 11.736], [-3.132, -1.938, 12.93], [0.094, 3.635, 12.938], [-1.503, 4.419, 14.339], [-3.249, 1.853, 14.363], [-4.594, -0.941, 14.335], [0.096, -0.077, 15.577], [-3.097, -0.068, 15.579], [-1.51, 2.687, 15.58], [-1.498, 0.845, 16.246], [0.115, 3.65, 16.272], [-3.123, -1.956, 16.273], [0.108, -0.081, 17.576], [-3.115, -0.081, 17.577], [-1.503, 2.71, 17.578], [-4.741, 0.848, 18.298], [-3.12, -1.956, 18.299], [-1.502, 0.848, 18.326], [-1.502, -1.024, 19.06], [-3.124, 1.786, 19.059], [-4.738, -1.02, 19.06], [-4.741, 0.851, 20.359], [-1.502, 0.85, 20.372], [-3.122, -1.955, 20.36], [-1.504, -1.027, 21.111], [-3.128, 1.788, 21.111], [-4.736, -1.014, 21.111], [-3.118, -0.083, 21.843], [-4.744, -2.888, 21.842], [-1.501, 2.716, 21.843], [-1.508, -1.034, 23.179], [-3.143, 1.798, 23.177], [-4.731, -1.005, 23.179]]}}, {"contact_face": "(111)", "contact_strains_percent": [-3.8, -3.8], "area_angstrom2": 63.6, "formula": "H56O65Sc37Zn56", "electron_barrier_eV": -0.82, "hole_barrier_eV": 3.31, "interface_energy_J_per_m2": -4.32, "rough_electron_barrier_at_the_opposite_face_eV": -0.15, "depth_of_the_deepest_atom_whose_bonding_differs_from_the_bulks_angstrom": 5.5, "k_mesh": [4, 4, 1], "largest_force_eV_per_angstrom": 0.069, "relaxation_settled": true, "thickest_mixed_layer_angstrom": 2.6, "contact_atoms": 93, "contact_atoms_over_3.6_angstrom_from_the_semiconductors": 39, "structure_from_the_learned_potential": {"lattice_angstrom": [[-1.619, 8.415, 0.0], [-6.478, -5.61, 0.0], [2.567, 0.355, 37.239]], "species": ["H", "H", "Sc", "Sc", "Sc", "Sc", "Sc", "Sc", "Sc", "H", "H", "H", "H", "H", "H", "H", "H", "O", "H", "H", "O", "H", "O", "O", "O", "Sc", "Sc", "Sc", "Sc", "Sc", "Sc", "Sc", "O", "O", "O", "H", "O", "Zn", "Zn", "Zn", "Zn", "Zn", "Zn", "Zn", "O", "O", "O", "O", "O", "O", "O", "Zn", "Zn", "Zn", "Zn", "Zn", "Zn", "Zn", "O", "O", "O", "O", "O", "O", "O", "Zn", "Zn", "Zn", "Zn", "Zn", "Zn", "Zn", "O", "O", "O", "O", "O", "O", "O", "Zn", "Zn", "Zn", "Zn", "Zn", "Zn", "Zn", "O", "O", "O", "O", "O", "O", "O", "Zn", "Zn", "Zn", "Zn", "Zn", "Zn", "Zn", "O", "O", "O", "O", "O", "O", "O", "Zn", "Zn", "Zn", "Zn", "Zn", "Zn", "Zn", "O", "O", "O", "O", "O", "O", "O", "Zn", "Zn", "Zn", "Zn", "Zn", "Zn", "Zn", "Zn", "Zn", "Zn", "Zn", "Zn", "O", "Zn", "O", "O", "Zn", "O", "O", "O", "O", "Sc", "Sc", "Sc", "O", "O", "O", "O", "O", "O", "O", "Sc", "Sc", "Sc", "Sc", "Sc", "Sc", "H", "H", "H", "H", "H", "H", "H", "H", "H", "H", "H", "H", "H", "H", "Sc", "Sc", "Sc", "Sc", "Sc", "Sc", "Sc", "H", "H", "H", "H", "H", "H", "H", "H", "H", "H", "H", "H", "H", "H", "Sc", "Sc", "Sc", "Sc", "Sc", "Sc", "Sc", "H", "H", "H", "H", "H", "H", "H", "H", "H", "H", "H", "H", "H", "H"], "cartesian_positions_angstrom": [[-4.774, 0.917, -17.48], [-2.171, -1.083, -16.111], [-6.341, -3.724, -15.655], [-2.422, 3.88, -15.625], [-5.453, 2.565, -15.546], [-5.917, -0.577, -15.624], [-1.975, 7.068, -15.598], [-3.245, -2.569, -15.542], [-2.861, 0.569, -15.453], [-5.176, -2.288, -15.203], [-7.251, 2.964, -15.11], [-4.293, 3.987, -15.062], [-4.749, 0.84, -15.053], [-1.688, 2.096, -14.952], [-3.47, -0.98, -14.558], [-0.79, 4.079, -14.561], [-6.903, 0.802, -14.491], [-2.926, 5.655, -14.351], [-6.262, -3.602, -13.605], [-2.511, 3.395, -13.544], [-0.813, -0.228, -13.493], [-5.715, -0.69, -13.468], [-3.732, -2.844, -13.375], [-5.377, 2.642, -13.335], [-3.094, 0.8, -13.291], [-1.348, 5.272, -12.948], [-4.144, 4.163, -12.8], [-2.446, -1.264, -12.764], [-1.573, 1.878, -12.586], [-7.223, 2.82, -12.493], [-4.846, 0.843, -12.35], [-5.344, -2.348, -12.232], [-6.844, 0.99, -11.846], [-0.794, 3.719, -11.755], [-3.023, 5.596, -11.747], [-6.32, -3.984, -11.615], [-4.136, -0.989, -11.502], [-2.26, 4.218, -10.271], [-3.468, 2.07, -10.155], [-1.578, -0.073, -10.038], [-5.0, 4.278, -10.074], [-5.891, -4.428, -9.962], [-6.163, 1.876, -9.922], [-4.591, -0.109, -9.775], [-1.651, 4.677, -8.431], [-1.648, -0.868, -8.216], [-6.433, -3.753, -8.206], [-4.853, 4.65, -8.151], [-3.225, 1.896, -8.109], [-4.831, -0.927, -8.083], [-6.501, 1.813, -7.975], [-3.222, 5.645, -7.625], [-1.574, 2.837, -7.596], [-4.833, -2.804, -7.511], [-6.565, -0.094, -7.521], [-1.637, 8.401, -7.433], [-4.849, 2.789, -7.422], [-3.203, 0.044, -7.395], [-4.854, -2.803, -5.552], [-6.504, -0.027, -5.56], [-3.236, 0.002, -5.473], [-4.852, 2.809, -5.48], [-0.012, 0.005, -5.496], [-1.6, 2.818, -5.615], [-3.232, 5.615, -5.638], [-6.479, -3.722, -4.894], [-1.648, 4.666, -4.899], [-4.881, -0.938, -4.891], [-6.478, 1.845, -4.897], [-1.617, -0.968, -4.882], [-3.204, 1.894, -4.888], [-4.844, 4.696, -4.901], [-6.478, -3.74, -2.929], [-1.619, 4.675, -2.929], [-4.858, -0.935, -2.929], [-6.478, 1.87, -2.929], [-1.619, -0.935, -2.929], [-3.239, 1.87, -2.929], [-4.858, 4.675, -2.929], [-4.858, -2.805, -2.296], [-6.478, 0.0, -2.296], [-3.239, 0.0, -2.296], [-4.858, 2.805, -2.296], [0.0, 0.0, -2.296], [-1.619, 2.805, -2.296], [-3.239, 5.61, -2.296], [-4.858, -2.805, -0.316], [-6.478, 0.0, -0.316], [-3.239, 0.0, -0.316], [-4.858, 2.805, -0.316], [0.0, 0.0, -0.316], [-1.619, 2.805, -0.316], [-3.239, 5.61, -0.316], [-6.478, -3.74, 0.316], [-1.619, 4.675, 0.316], [-4.858, -0.935, 0.316], [-6.478, 1.87, 0.316], [-1.619, -0.935, 0.316], [-3.239, 1.87, 0.316], [-4.858, 4.675, 0.316], [-6.478, -3.74, 2.296], [-1.619, 4.675, 2.296], [-4.858, -0.935, 2.296], [-6.478, 1.87, 2.296], [-1.619, -0.935, 2.296], [-3.239, 1.87, 2.296], [-4.858, 4.675, 2.296], [-4.858, -2.805, 2.929], [-6.478, 0.0, 2.929], [-3.239, 0.0, 2.929], [-4.858, 2.805, 2.929], [0.0, 0.0, 2.929], [-1.619, 2.805, 2.929], [-3.239, 5.61, 2.929], [-4.864, -2.824, 4.959], [-6.434, 0.008, 4.904], [-3.223, -0.009, 4.907], [-4.876, 2.792, 4.914], [-0.063, 0.044, 5.008], [-1.586, 2.794, 4.99], [-3.252, 5.602, 4.876], [-6.432, -3.711, 5.803], [-1.627, 4.707, 5.472], [-4.838, -0.972, 5.64], [-6.534, 1.895, 5.22], [-1.671, -0.975, 5.709], [-3.236, 1.866, 5.26], [-4.847, 4.688, 5.75], [-3.416, -1.034, 7.716], [-2.8, 6.195, 7.783], [-5.756, -3.682, 8.691], [-4.474, 4.065, 8.03], [-5.907, -0.303, 7.821], [-1.333, 4.893, 7.434], [-6.003, -6.872, 9.812], [-1.052, -2.357, 9.714], [-3.212, 2.709, 8.777], [-1.437, 3.0, 8.094], [-5.911, 1.099, 9.188], [-5.572, 5.074, 9.36], [0.012, 0.596, 9.972], [-3.314, -0.413, 9.578], [-4.091, 1.336, 9.877], [-2.844, -2.145, 10.469], [-0.343, 0.934, 11.805], [-1.65, -0.671, 12.084], [-1.076, 2.831, 12.0], [-4.041, 1.519, 12.041], [-6.496, 3.496, 12.291], [-3.68, 4.802, 12.226], [-7.045, 0.354, 12.241], [-4.403, -1.74, 12.185], [-2.867, 3.018, 12.921], [-6.336, -1.446, 12.901], [-3.326, -0.203, 13.101], [-2.409, 6.2, 13.077], [-3.864, -3.464, 13.202], [-5.918, 1.794, 13.096], [-2.14, 1.281, 13.813], [-1.702, 4.406, 13.895], [-7.793, 2.09, 13.923], [-5.733, -3.117, 13.934], [-5.18, 0.024, 13.917], [-4.67, 3.206, 13.962], [-2.649, -1.926, 14.006], [-2.858, 3.007, 15.131], [-6.352, -1.401, 15.157], [-3.329, -0.214, 15.167], [-2.408, 6.187, 15.171], [-3.806, -3.44, 15.229], [-5.887, 1.792, 15.174], [-0.31, 0.994, 15.304], [-2.166, 1.265, 15.884], [-5.662, -3.142, 15.963], [-1.715, 4.46, 15.953], [-5.185, 0.055, 15.957], [-7.732, 2.066, 15.949], [-4.706, 3.252, 15.976], [-2.638, -1.95, 15.983], [-6.561, 3.522, 16.688], [-3.555, 4.727, 16.687], [-4.494, -1.679, 16.668], [-7.037, 0.319, 16.661], [-1.487, -0.48, 16.658], [-4.014, 1.515, 16.656], [-1.033, 2.731, 16.66], [-2.626, -1.924, 18.048], [-7.738, 2.067, 18.045], [-2.167, 1.257, 17.865], [-4.696, 3.251, 18.043], [-5.68, -3.169, 18.038], [-1.703, 4.436, 18.036], [-5.173, 0.065, 18.027], [-1.507, -0.416, 18.782], [-6.543, 3.535, 18.75], [-1.058, 2.668, 18.809], [-3.55, 4.748, 18.757], [-4.51, -1.693, 18.731], [-7.023, 0.305, 18.73], [-3.972, 1.52, 18.772], [-3.772, -3.408, 19.523], [-2.4, 6.221, 19.515], [-3.389, -0.282, 19.499], [-5.872, 1.802, 19.518], [-0.234, 0.97, 19.557], [-2.898, 3.08, 19.551], [-6.36, -1.458, 19.505], [-1.523, -0.508, 20.804], [-6.517, 3.588, 20.883], [-0.973, 2.693, 20.956], [-3.515, 4.731, 20.91], [-4.521, -1.685, 20.752], [-6.981, 0.24, 20.665], [-4.092, 1.519, 20.784]]}, "structure_relaxed_in_r2scan": {"lattice_angstrom": [[-1.619, 8.415, 0.0], [-6.478, -5.61, 0.0], [2.621, 0.321, 37.186]], "species": ["H", "H", "Sc", "Sc", "Sc", "Sc", "Sc", "Sc", "Sc", "H", "H", "H", "H", "H", "H", "H", "H", "O", "H", "H", "O", "H", "O", "O", "O", "Sc", "Sc", "Sc", "Sc", "Sc", "Sc", "Sc", "O", "O", "O", "H", "O", "Zn", "Zn", "Zn", "Zn", "Zn", "Zn", "Zn", "O", "O", "O", "O", "O", "O", "O", "Zn", "Zn", "Zn", "Zn", "Zn", "Zn", "Zn", "O", "O", "O", "O", "O", "O", "O", "Zn", "Zn", "Zn", "Zn", "Zn", "Zn", "Zn", "O", "O", "O", "O", "O", "O", "O", "Zn", "Zn", "Zn", "Zn", "Zn", "Zn", "Zn", "O", "O", "O", "O", "O", "O", "O", "Zn", "Zn", "Zn", "Zn", "Zn", "Zn", "Zn", "O", "O", "O", "O", "O", "O", "O", "Zn", "Zn", "Zn", "Zn", "Zn", "Zn", "Zn", "O", "O", "O", "O", "O", "O", "O", "Zn", "Zn", "Zn", "Zn", "Zn", "Zn", "Zn", "Zn", "Zn", "Zn", "Zn", "Zn", "O", "Zn", "O", "O", "Zn", "O", "O", "O", "O", "Sc", "Sc", "Sc", "O", "O", "O", "O", "O", "O", "O", "Sc", "Sc", "Sc", "Sc", "Sc", "Sc", "H", "H", "H", "H", "H", "H", "H", "H", "H", "H", "H", "H", "H", "H", "Sc", "Sc", "Sc", "Sc", "Sc", "Sc", "Sc", "H", "H", "H", "H", "H", "H", "H", "H", "H", "H", "H", "H", "H", "H", "Sc", "Sc", "Sc", "Sc", "Sc", "Sc", "Sc", "H", "H", "H", "H", "H", "H", "H", "H", "H", "H", "H", "H", "H", "H"], "cartesian_positions_angstrom": [[-4.744, 1.012, -16.964], [-2.313, -1.022, -17.101], [-6.378, -3.703, -15.742], [-2.443, 3.948, -15.578], [-5.497, 2.613, -15.602], [-6.006, -0.521, -15.631], [-2.052, 7.115, -15.46], [-3.327, -2.538, -15.573], [-2.96, 0.7, -15.62], [-5.251, -2.24, -15.224], [-7.3, 3.006, -15.028], [-4.341, 4.054, -15.025], [-4.812, 0.86, -14.858], [-1.67, 2.095, -14.889], [-2.379, -0.965, -14.905], [-0.834, 4.155, -14.497], [-6.928, 0.836, -14.378], [-2.867, 5.619, -14.227], [-6.167, -3.642, -13.648], [-2.597, 3.307, -13.541], [-0.688, -0.263, -13.192], [-5.746, -0.728, -13.542], [-3.704, -2.655, -13.495], [-5.326, 2.708, -13.347], [-3.01, 0.712, -13.394], [-1.315, 5.307, -12.87], [-4.138, 4.264, -12.9], [-2.369, -1.225, -12.738], [-1.475, 1.83, -12.756], [-7.07, 2.872, -12.351], [-4.856, 0.813, -12.711], [-5.324, -2.349, -12.289], [-6.696, 0.966, -11.746], [-0.803, 3.664, -11.802], [-3.018, 5.579, -11.662], [-6.288, -3.976, -11.578], [-4.187, -0.908, -11.609], [-2.264, 4.166, -10.317], [-3.501, 2.064, -10.071], [-1.754, 0.039, -9.907], [-5.097, 4.253, -10.188], [-5.984, -4.496, -9.905], [-6.139, 1.85, -9.911], [-4.473, -0.13, -9.859], [-1.672, 4.651, -8.452], [-1.673, -0.872, -8.164], [-6.452, -3.766, -8.172], [-4.872, 4.64, -8.25], [-3.239, 1.906, -8.026], [-4.85, -0.939, -8.159], [-6.505, 1.787, -7.964], [-3.244, 5.617, -7.661], [-1.589, 2.847, -7.57], [-4.827, -2.808, -7.546], [-6.567, -0.123, -7.545], [-1.644, 8.368, -7.416], [-4.875, 2.814, -7.422], [-3.266, 0.034, -7.375], [-4.852, -2.809, -5.577], [-6.508, -0.04, -5.571], [-3.254, -0.003, -5.455], [-4.866, 2.813, -5.48], [-0.015, -0.005, -5.482], [-1.602, 2.818, -5.589], [-3.242, 5.605, -5.658], [-6.474, -3.726, -4.902], [-1.657, 4.672, -4.904], [-4.895, -0.952, -4.893], [-6.481, 1.831, -4.904], [-1.629, -0.977, -4.892], [-3.214, 1.896, -4.896], [-4.848, 4.699, -4.904], [-6.478, -3.74, -2.929], [-1.619, 4.675, -2.929], [-4.858, -0.935, -2.929], [-6.478, 1.87, -2.929], [-1.619, -0.935, -2.929], [-3.239, 1.87, -2.929], [-4.858, 4.675, -2.929], [-4.858, -2.805, -2.296], [-6.478, 0.0, -2.296], [-3.239, 0.0, -2.296], [-4.858, 2.805, -2.296], [0.0, 0.0, -2.296], [-1.619, 2.805, -2.296], [-3.239, 5.61, -2.296], [-4.858, -2.805, -0.316], [-6.478, 0.0, -0.316], [-3.239, 0.0, -0.316], [-4.858, 2.805, -0.316], [0.0, 0.0, -0.316], [-1.619, 2.805, -0.316], [-3.239, 5.61, -0.316], [-6.478, -3.74, 0.316], [-1.619, 4.675, 0.316], [-4.858, -0.935, 0.316], [-6.478, 1.87, 0.316], [-1.619, -0.935, 0.316], [-3.239, 1.87, 0.316], [-4.858, 4.675, 0.316], [-6.478, -3.74, 2.296], [-1.619, 4.675, 2.296], [-4.858, -0.935, 2.296], [-6.478, 1.87, 2.296], [-1.619, -0.935, 2.296], [-3.239, 1.87, 2.296], [-4.858, 4.675, 2.296], [-4.858, -2.805, 2.929], [-6.478, 0.0, 2.929], [-3.239, 0.0, 2.929], [-4.858, 2.805, 2.929], [0.0, 0.0, 2.929], [-1.619, 2.805, 2.929], [-3.239, 5.61, 2.929], [-4.819, -2.811, 4.939], [-6.421, -0.037, 4.908], [-3.224, -0.019, 4.916], [-4.883, 2.781, 4.916], [-0.064, -0.037, 4.991], [-1.607, 2.773, 4.967], [-3.265, 5.562, 4.871], [-6.421, -3.753, 5.296], [-1.638, 4.693, 5.519], [-4.834, -0.959, 5.744], [-6.508, 1.835, 5.264], [-1.717, -1.024, 5.759], [-3.26, 1.849, 5.273], [-4.827, 4.661, 5.813], [-3.497, -1.201, 7.829], [-2.772, 6.227, 7.821], [-5.866, -3.377, 9.275], [-4.596, 4.084, 8.144], [-5.97, -0.571, 8.001], [-1.386, 4.898, 7.429], [-5.933, -6.921, 10.001], [-1.004, -2.392, 9.711], [-3.33, 2.816, 8.954], [-1.502, 3.311, 8.698], [-5.911, 0.956, 9.213], [-5.562, 5.166, 9.462], [0.057, 0.551, 10.148], [-3.27, -0.412, 9.58], [-4.118, 1.298, 9.945], [-2.746, -2.091, 10.591], [-0.364, 0.886, 11.996], [-1.694, -0.716, 12.112], [-1.078, 2.811, 12.032], [-4.049, 1.512, 12.059], [-6.483, 3.521, 12.371], [-3.677, 4.833, 12.241], [-7.067, 0.419, 12.174], [-4.391, -1.713, 12.178], [-2.884, 3.028, 12.938], [-6.33, -1.411, 12.819], [-3.348, -0.19, 13.194], [-2.405, 6.194, 13.163], [-3.867, -3.435, 13.246], [-5.912, 1.804, 13.15], [-2.127, 1.286, 13.866], [-1.672, 4.419, 13.92], [-7.816, 2.112, 13.943], [-5.736, -3.033, 13.961], [-5.228, 0.014, 13.944], [-4.666, 3.238, 14.001], [-2.66, -1.922, 14.077], [-2.824, 3.022, 15.178], [-6.364, -1.382, 15.258], [-3.333, -0.197, 15.236], [-2.416, 6.22, 15.238], [-3.817, -3.431, 15.277], [-5.898, 1.831, 15.221], [-0.325, 1.034, 15.351], [-2.185, 1.278, 15.962], [-5.666, -3.107, 16.0], [-1.716, 4.498, 15.994], [-5.206, 0.074, 15.98], [-7.749, 2.096, 15.985], [-4.678, 3.247, 16.003], [-2.652, -1.944, 16.045], [-6.558, 3.542, 16.72], [-3.563, 4.735, 16.713], [-4.499, -1.649, 16.707], [-7.044, 0.36, 16.709], [-1.5, -0.453, 16.74], [-4.024, 1.517, 16.731], [-1.039, 2.752, 16.724], [-2.632, -1.903, 18.082], [-7.739, 2.097, 17.995], [-2.164, 1.271, 18.016], [-4.722, 3.267, 18.056], [-5.666, -3.136, 18.05], [-1.687, 4.492, 18.057], [-5.197, 0.098, 18.049], [-1.46, -0.45, 18.818], [-6.576, 3.531, 18.796], [-1.035, 2.746, 18.809], [-3.554, 4.747, 18.756], [-4.503, -1.655, 18.757], [-7.043, 0.373, 18.81], [-4.025, 1.56, 18.806], [-3.783, -3.397, 19.467], [-2.46, 6.179, 19.514], [-3.354, -0.228, 19.494], [-5.832, 1.819, 19.546], [-0.278, 1.08, 19.448], [-2.886, 3.07, 19.508], [-6.352, -1.383, 19.524], [-1.525, -0.506, 20.954], [-6.558, 3.554, 20.901], [-0.956, 2.815, 20.939], [-3.499, 4.717, 20.861], [-4.511, -1.658, 20.73], [-6.998, 0.29, 20.726], [-4.145, 1.548, 20.804]]}}], "notes_on_the_results": {"notes": ["in cells 1 and 2 one or more of the contact's atoms have at least four O neighbours, as in their oxide, which the mixed layer's thickness can miss; the barrier is that of this reacted interface", "in cells 1 and 2 the two interfaces together hold much more O than the semiconductor's formula gives, as the search could add and remove atoms; a real contact with less O to draw on could have another barrier", "at electron barriers under 0.37 eV the Fermi level is inside r²SCAN's own conduction band, whose electrons may hold the barrier up", "in 1 of its 2 cells the two crystals have mixed, so the interface isn't abrupt: the barrier there is that of the mixed layer found, and not of the contact's own crystal and face, and the interface energy includes the heat of that reaction, as far as this thin cell and short search let it go", "the search could add or remove atoms at the chemical potentials given, as if from a reservoir, and the interface energy includes what that gained; had the two crystals been their only source, with pure elements left over, the same cells would give −1.15 J/m², or less if those elements reacted in turn"]}, "run_times": ["structure search with the learned potential PET-MAD, 2 runs (99 to 214 atoms): 509 to 1,126 s each on 16 vCPUs (AMD EPYC).", "r²SCAN relaxation in our DFT code, 2 runs (99 to 214 atoms): 456 to 466 s each on 16 vCPUs (Intel Xeon).", "r²SCAN single point in our DFT code (99 atoms): 259 s on 16 vCPUs (Intel Xeon).", "r²SCAN single point in our DFT code (214 atoms): 223 s on 16 vCPUs (Intel Xeon)."]}